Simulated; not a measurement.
{"material": "amorphous SiO₂/largely crystalline HfO₂ with an oxide layer of 75% Sr and 25% Ge", "family": "dipole layers between amorphous silica and largely crystalline hafnia", "design": {"dopant": "Ge", "codopant": "Sr", "share": 75}, "added_cations_1e14_per_cm2": {"Ge": 1.81, "Sr": 5.44}, "method": "Learned potentials made this structure. NEP89 quenched the two films, and PET-MAD relaxed them, and then, with every mass set to 25 u, melted the middle of the stack at 5000 K, held it at 3200 K for 4.5 ps, cooled it to 1400 K in 9 ps and then to 100 K, and relaxed it. r²SCAN at 500 eV (PAW, Γ point, dipole correction) then relaxed it for up to 12 steps, towards 0.12 eV/Å. Atoms tagged 0 stayed where the potentials put them, and those tagged 2 moved as one body. The undoped stacks' and crystalline oxides' values were calculated beforehand in the DFT code, with the same PAW files. A threshold shift is the vacuum step of a blank, which is the same stack with a layer of HfO₂, less this stack's.", "check_against_measurements": "This method missed its check: for six elements, differences between mean shifts were 0.32 V off, where 0.25 was allowed and predicting no change gives 0.44. That supports a large change's direction, and not its size. The other quantities are unchecked. No measured shift was compared for Ge. Measured with Sr alone, in other stacks: the most negative of five caps of unknown dose (Kirsch et al., Applied Physics Letters, 2008), whose shifts were 0.25 to 0.6 V in size (Sivasubramani et al., VLSI Symposium 2007).", "limits": "There is no silicon channel, gate metal or fixed charge, and the layer was put at the interface by hand. The potentials have no explicit long-range electrostatics. PET-MAD's energies favour large dipoles more than r²SCAN's do, so it probably exaggerates differences between layers. The slab's free faces can set its gap. The melt's height is fixed by an assumed volume for each oxide, which the added thickness mostly repeats.", "note": "This is one small glass. Its step scatters from glass to glass by 0.6 to 1.2 V, depending on the layer, so only the mean of many is a prediction. A state's shares are as the DFT code divides it among the atoms, and another division would give other shares.", "zero_of_the_shifts": "The blank only adds HfO₂ to HfO₂, which should shift nothing, yet its vacuum step lies 0.26 ± 0.05 V from that of the stack with no layer, for an unknown cause. So the zero of these shifts is unsure by about that much, and those from the blank were mostly more negative than the measured ones.", "threshold_shift_of_all_cells_V": {"mean": -0.923, "standard_error": 0.083, "cells": 128, "mean_from_the_stack_with_no_layer": -0.659}, "r2SCAN": {"vacuum_step_hafnia_less_silica_eV": -0.505, "slab_gap_eV": 3.983, "highest_filled_state_shares": {"O": 0.94, "Si": 0.04, "Hf": 0.01, "Sr": 0.02, "Ge": 0.0}, "lowest_empty_state_shares": {"O": 0.42, "Si": 0.0, "Hf": 0.57, "Sr": 0.0, "Ge": 0.0}, "threshold_shift_V": -0.461, "largest_force_left_eV_per_angstrom": 0.092, "dopants": {"Ge": {"effective_coordination_number": 4.49, "oxygen_bond_angstrom": 1.801, "share_of_its_oxygens_on_Si": 0.0, "share_of_its_oxygens_on_Hf": 1.0}, "Sr": {"effective_coordination_number": 5.66, "oxygen_bond_angstrom": 2.546, "share_of_its_oxygens_on_Si": 0.3, "share_of_its_oxygens_on_Hf": 0.83}}, "Si_O_Si_bridges": 42, "oxygens_on_one_Si": 12, "O_O_bonds": 0}, "HSE06_on_that_structure": {"vacuum_step_hafnia_less_silica_eV": -0.613, "slab_gap_eV": 5.078}, "structure_from_the_learned_potentials": {"cell_angstrom": [10.5, 10.5, 29.0], "elements": "O Si Si Si O O O Si O O O O O O O Si O O Si Si O O Si O O Si O O Si O Si O Si O Si O O O Si O O O O O Si Si O O O Si O O O O Si O O Si O O O O O Si O Si O Si Si Si O O O O Hf O O O Hf Hf O Hf O Hf Hf O O Hf O O O O Hf O O O O Hf Hf O O O Hf O O Hf O O O O Hf O Hf Hf O O Hf Hf Hf O O O O O O O O O Hf O O Hf Hf Hf Hf O O O O Hf O O O O Sr O O Ge Sr O Sr Ge O Sr Sr O O O O Sr O O", "tags": "000101011001010100111011011100010111100000010000100101010111101011000101121212111112222212121112122222221121222112121211212212111121221211222111111111111111111111", "positions_angstrom": [[7.743, 0.365, 5.533], [9.655, 6.299, 8.152], [7.18, 1.645, 6.408], [9.857, 5.711, 11.047], [1.966, 5.513, 5.736], [2.747, 4.072, 9.58], [10.245, 7.582, 7.367], [2.069, 9.224, 10.348], [1.818, 0.273, 10.826], [6.762, 8.245, 5.339], [7.498, 1.3, 7.986], [9.671, 0.844, 10.3], [8.402, 5.485, 7.502], [5.986, 8.233, 11.598], [0.429, 5.288, 8.074], [8.164, 1.307, 10.628], [3.124, 0.401, 6.76], [3.268, 7.054, 7.498], [10.196, 8.329, 12.349], [1.826, 3.961, 10.854], [8.92, 4.494, 11.638], [9.973, 4.476, 5.782], [4.642, 7.388, 11.094], [0.032, 2.3, 17.675], [5.882, 6.712, 7.326], [7.646, 3.437, 11.719], [6.52, 4.058, 12.637], [7.264, 0.03, 10.128], [1.796, 0.036, 7.63], [5.55, 1.588, 6.209], [4.544, 6.226, 8.084], [9.974, 6.696, 12.335], [3.195, 3.532, 8.176], [9.297, 6.468, 9.734], [2.711, 3.181, 13.515], [7.527, 2.787, 10.202], [0.815, 2.707, 10.756], [1.057, 1.199, 8.524], [6.973, 10.341, 8.536], [4.412, 6.795, 5.2], [4.245, 4.676, 7.702], [9.366, 8.758, 5.348], [4.045, 2.17, 8.285], [0.707, 8.551, 11.048], [7.913, 9.271, 5.928], [8.308, 4.665, 6.104], [7.144, 5.593, 5.301], [2.264, 9.379, 8.675], [0.87, 5.246, 10.882], [2.872, 6.86, 5.92], [5.365, 10.351, 8.177], [4.773, 6.671, 9.629], [7.734, 9.245, 7.577], [3.396, 8.504, 10.957], [6.051, 6.814, 5.715], [2.855, 3.838, 12.039], [7.751, 3.126, 6.078], [7.142, 8.232, 12.808], [6.844, 9.334, 13.969], [1.267, 3.716, 14.106], [8.284, 3.604, 15.513], [1.903, 3.441, 7.164], [8.139, 1.861, 12.238], [0.908, 4.65, 6.641], [5.842, 4.898, 15.733], [1.017, 1.391, 16.678], [0.64, 10.018, 6.659], [0.274, 8.526, 6.168], [4.538, 0.976, 7.327], [0.735, 1.252, 10.111], [1.712, 7.989, 5.53], [3.45, 9.801, 19.241], [9.861, 9.403, 18.706], [2.146, 5.821, 21.979], [10.348, 2.202, 19.713], [10.119, 2.326, 21.772], [2.22, 2.386, 16.364], [2.147, 9.322, 21.982], [0.797, 9.105, 15.78], [8.248, 5.606, 19.856], [8.622, 8.795, 12.178], [2.081, 4.433, 15.952], [1.205, 0.745, 20.108], [3.613, 9.32, 23.379], [6.277, 0.577, 22.278], [7.392, 2.329, 21.98], [4.864, 5.827, 21.795], [6.277, 7.575, 22.278], [2.319, 6.413, 15.552], [4.908, 0.574, 23.752], [7.84, 2.362, 17.568], [7.723, 4.077, 23.796], [4.819, 8.388, 19.127], [6.672, 9.23, 18.183], [1.184, 3.933, 20.138], [7.39, 9.327, 21.983], [1.538, 0.032, 17.408], [3.612, 2.32, 23.379], [8.869, 2.326, 23.36], [10.162, 7.576, 23.727], [7.721, 0.578, 23.795], [10.118, 5.825, 21.772], [3.611, 5.821, 23.377], [4.864, 9.326, 21.796], [8.634, 7.521, 19.384], [7.928, 9.507, 19.633], [2.464, 7.57, 23.796], [0.14, 0.575, 15.524], [2.465, 4.071, 23.795], [4.908, 7.572, 23.753], [1.033, 0.571, 22.26], [6.586, 4.228, 20.174], [1.804, 5.79, 19.411], [1.032, 4.07, 22.258], [6.119, 1.511, 15.108], [2.464, 0.57, 23.8], [5.366, 5.436, 13.764], [8.869, 5.824, 23.36], [7.081, 2.343, 19.415], [3.045, 1.649, 13.52], [10.163, 4.072, 23.728], [6.333, 7.578, 20.205], [10.16, 0.575, 23.728], [4.908, 4.074, 23.754], [2.799, 9.076, 15.393], [4.865, 2.327, 21.797], [6.256, 0.616, 20.145], [2.67, 4.825, 17.893], [1.471, 9.399, 19.203], [1.105, 7.628, 20.161], [2.147, 2.319, 21.982], [6.386, 3.008, 16.245], [1.032, 7.572, 22.258], [8.868, 9.325, 23.36], [9.164, 4.012, 17.29], [7.391, 5.826, 21.981], [5.42, 2.751, 18.146], [3.585, 6.835, 19.503], [7.722, 7.575, 23.794], [6.277, 4.076, 22.278], [10.118, 9.325, 21.772], [4.878, 7.288, 14.618], [8.729, 0.992, 19.748], [7.708, 5.372, 17.922], [8.325, 0.756, 14.457], [4.65, 7.632, 17.21], [10.276, 5.866, 18.62], [9.971, 7.624, 18.1], [3.683, 1.678, 19.615], [4.412, 6.24, 12.176], [6.955, 7.661, 16.067], [3.599, 7.538, 15.762], [7.205, 6.732, 13.498], [5.074, 5.228, 18.347], [4.49, 0.006, 14.091], [8.97, 3.694, 19.503], [9.519, 7.948, 16.38], [3.738, 4.152, 14.425], [0.147, 4.772, 16.243], [9.64, 5.044, 14.122], [1.246, 8.001, 17.619], [0.238, 8.779, 13.806]]}, "structure_after_r2SCAN": {"cell_angstrom": [10.5, 10.5, 29.0], "elements": "O Si Si Si O O O Si O O O O O O O Si O O Si Si O O Si O O Si O O Si O Si O Si O Si O O O Si O O O O O Si Si O O O Si O O O O Si O O Si O O O O O Si O Si O Si Si Si O O O O Hf O O O Hf Hf O Hf O Hf Hf O O Hf O O O O Hf O O O O Hf Hf O O O Hf O O Hf O O O O Hf O Hf Hf O O Hf Hf Hf O O O O O O O O O Hf O O Hf Hf Hf Hf O O O O Hf O O O O Sr O O Ge Sr O Sr Ge O Sr Sr O O O O Sr O O", "tags": "000101011001010100111011011100010111100000010000100101010111101011000101121212111112222212121112122222221121222112121211212212111121221211222111111111111111111111", "positions_angstrom": [[7.743, 0.365, 5.533], [9.655, 6.299, 8.152], [7.18, 1.645, 6.408], [9.867, 5.673, 11.05], [1.966, 5.513, 5.736], [2.7, 4.095, 9.556], [10.245, 7.582, 7.367], [2.024, 9.195, 10.331], [1.771, 0.232, 10.831], [6.762, 8.245, 5.339], [7.498, 1.3, 7.986], [9.653, 0.822, 10.265], [8.402, 5.485, 7.502], [5.903, 8.24, 11.549], [0.429, 5.288, 8.074], [8.155, 1.292, 10.61], [3.124, 0.401, 6.76], [3.268, 7.054, 7.498], [10.121, 8.3, 12.242], [1.86, 3.902, 10.876], [8.916, 4.452, 11.587], [9.973, 4.476, 5.782], [4.575, 7.372, 11.074], [0.002, 2.238, 17.456], [5.882, 6.712, 7.326], [7.629, 3.418, 11.672], [6.468, 4.029, 12.539], [7.245, 0.019, 10.125], [1.796, 0.036, 7.63], [5.55, 1.588, 6.209], [4.544, 6.226, 8.084], [9.955, 6.664, 12.33], [3.195, 3.532, 8.176], [9.331, 6.444, 9.735], [2.899, 2.973, 13.455], [7.515, 2.758, 10.161], [0.816, 2.675, 10.758], [1.057, 1.199, 8.524], [6.973, 10.341, 8.536], [4.412, 6.795, 5.2], [4.245, 4.676, 7.702], [9.366, 8.758, 5.348], [4.045, 2.17, 8.285], [0.646, 8.502, 10.951], [7.913, 9.271, 5.928], [8.308, 4.665, 6.104], [7.144, 5.593, 5.301], [2.264, 9.379, 8.675], [0.887, 5.176, 11.019], [2.872, 6.86, 5.92], [5.365, 10.351, 8.177], [4.764, 6.659, 9.617], [7.734, 9.245, 7.577], [3.329, 8.462, 10.936], [6.051, 6.814, 5.715], [2.953, 3.675, 11.985], [7.751, 3.126, 6.078], [7.119, 8.195, 12.689], [6.937, 9.275, 13.886], [1.458, 3.46, 14.088], [8.309, 3.761, 15.336], [1.903, 3.441, 7.164], [8.142, 1.854, 12.208], [0.908, 4.65, 6.641], [5.843, 5.045, 15.625], [1.036, 1.33, 16.533], [0.64, 10.018, 6.659], [0.274, 8.526, 6.168], [4.538, 0.976, 7.327], [0.718, 1.225, 10.108], [1.712, 7.989, 5.53], [3.443, 9.923, 18.993], [9.875, 9.368, 18.505], [2.043, 5.756, 21.726], [10.287, 2.151, 19.478], [10.016, 2.261, 21.52], [2.353, 2.245, 16.46], [2.044, 9.257, 21.729], [0.752, 9.08, 15.644], [8.227, 5.575, 19.691], [8.555, 8.701, 11.967], [2.258, 4.277, 15.897], [1.118, 0.675, 19.874], [3.51, 9.255, 23.127], [6.174, 0.512, 22.025], [7.289, 2.263, 21.728], [4.761, 5.761, 21.543], [6.174, 7.51, 22.025], [2.51, 6.208, 15.435], [4.804, 0.509, 23.5], [7.836, 2.401, 17.334], [7.62, 4.012, 23.544], [4.817, 8.496, 18.944], [6.72, 9.183, 17.98], [1.139, 3.88, 19.896], [7.286, 9.262, 21.73], [1.464, -0.072, 17.236], [3.509, 2.255, 23.127], [8.766, 2.26, 23.108], [10.058, 7.511, 23.474], [7.618, 0.513, 23.542], [10.015, 5.76, 21.52], [3.508, 5.755, 23.125], [4.761, 9.261, 21.544], [8.638, 7.486, 19.253], [7.96, 9.489, 19.431], [2.361, 7.505, 23.543], [0.206, 0.602, 15.313], [2.362, 4.005, 23.543], [4.805, 7.507, 23.5], [0.93, 0.506, 22.008], [6.544, 4.169, 19.949], [1.765, 5.774, 19.211], [0.929, 4.005, 22.005], [6.186, 1.548, 14.961], [2.361, 0.505, 23.548], [5.395, 5.461, 13.652], [8.766, 5.759, 23.107], [7.02, 2.295, 19.172], [3.212, 1.445, 13.416], [10.06, 4.007, 23.476], [6.234, 7.445, 19.945], [10.057, 0.51, 23.475], [4.805, 4.009, 23.501], [2.715, 8.953, 15.223], [4.762, 2.262, 21.544], [6.232, 0.533, 19.893], [2.79, 4.707, 17.85], [1.53, 9.327, 19.035], [0.956, 7.563, 19.939], [2.044, 2.254, 21.729], [6.39, 3.095, 16.045], [0.929, 7.506, 22.005], [8.765, 9.26, 23.108], [9.198, 4.053, 17.121], [7.288, 5.761, 21.728], [5.408, 2.791, 17.895], [3.452, 7.014, 19.286], [7.619, 7.51, 23.542], [6.174, 4.011, 22.026], [10.014, 9.26, 21.52], [4.894, 7.373, 14.445], [8.68, 0.961, 19.48], [7.71, 5.398, 17.737], [8.348, 0.696, 14.426], [4.66, 7.681, 17.052], [10.256, 5.8, 18.404], [9.981, 7.593, 17.967], [3.463, 1.88, 19.157], [4.313, 6.202, 12.122], [7.014, 7.5, 15.952], [3.625, 7.496, 15.618], [7.152, 6.681, 13.318], [5.109, 5.336, 18.289], [4.632, -0.162, 14.112], [8.933, 3.664, 19.294], [9.528, 7.896, 16.233], [3.909, 3.932, 14.38], [0.322, 4.627, 16.134], [9.963, 4.818, 13.971], [1.259, 7.907, 17.452], [0.127, 8.833, 13.673]]}, "run_times": ["melt and quench of 2 cells with the learned potential PET-MAD, 64 runs (162 atoms): 2,434 to 6,188 s each on 4 vCPUs (AMD EPYC, Intel Xeon).", "r²SCAN relaxation, 128 runs (162 atoms): 106 to 1,242 s each on 16 vCPUs (AMD EPYC, Intel Xeon).", "HSE06 single point, 4 runs (162 atoms): 413 to 866 s each on 16 vCPUs (AMD EPYC, Intel Xeon)."]}